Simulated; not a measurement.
{"formula": "Sr6CaMg5", "space_group": "Cmmm", "property": "core-level shift in X-ray photoemission", "of": {"line": "Sr 3d", "reference": "strontium, in space group 225"}, "method": {"name": "r²SCAN without spin–orbit coupling, with a core electron lifted to the Fermi level on one atom in a supercell of 72 atoms, and the valence electrons relaxed (ΔSCF). Our own script subtracts the reference crystal's result", "program": "VASP 6.6.1", "known_error": "In our tests on 43 lines of metals it missed the measured shifts by 0.3 eV on average, and Pd's and Pt's in intermetallics were about 0.6 too high."}, "notes": ["The sites of Sr are numbered as the structure lists them, and a value without a site is the mean over its atoms.", "A positive shift is a higher binding energy than the reference's. The initial-state part is from the level's depth in the ground state, and the screening part is positive where the hole is screened less well than in the reference. Satellites, vibrations and surfaces are left out.", "The level's depth is from the crystal's own cell, and the screening part from two runs of the supercell with the same settings, with the hole and without. There the hole's atom is a species of its own, and the others may have softer PAW files.", "The reference was calculated at its measured structure."], "values": {"binding_energy_from_the_fermi_level_eV": 133.55, "binding_energy_shift_eV": -0.65, "initial_state_part_eV": -0.6, "screening_part_eV": -0.05, "binding_energy_from_the_fermi_level_by_site_eV": {"Sr1": 133.46, "Sr2": 133.59}, "binding_energy_shift_by_site_eV": {"Sr1": -0.74, "Sr2": -0.61}, "initial_state_part_by_site_eV": {"Sr1": -0.67, "Sr2": -0.57}, "screening_part_by_site_eV": {"Sr1": -0.07, "Sr2": -0.04}, "counted_from": "the Fermi level", "reference_counted_from": "the Fermi level"}, "structure": {"cell": {"a": 6.004, "b": 18, "c": 8.631}, "sites": [["Sr", "4k", 0, 0, 0.2675], ["Sr", "8n", 0, 0.3271, 0.2566], ["Ca", "2b", 0.5, 0, 0], ["Mg", "2c", 0.5, 0, 0.5], ["Mg", "4i", 0, 0.1568, 0], ["Mg", "4j", 0, 0.1657, 0.5]], "relaxed_in": "r²SCAN", "starting_structure": "a calculated one from the Alexandria database"}, "ground_state": {"method": "r²SCAN", "program": "our DFT code", "energy_above_hull_meV_per_atom": 57, "magnetic_order": "none"}, "run_times": {"this_property": ["VASP, r²SCAN ground state with its core levels, 2 runs: 19 s (1 atom, 16×16×16 k-mesh) and 3.0 min (12 atoms, 192 k-points) on 16 vCPUs (AMD EPYC).", "VASP, r²SCAN ΔSCF core-level binding energy from a ground state and a core-hole run, 3 runs: from 13 min (27 atoms, 16 k-points) to 23 min (72 atoms, 2×2×2 k-mesh) on 16 vCPUs, summing to 58 min.", "Together these used 16 vCPU-hours.", "Its runs, timed or not, include those on its reference."]}}